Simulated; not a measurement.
{"formula": "RbBaAsS4", "space_group": "P2_1/m", "property": "relaxed structure and formation energy", "method": {"name": "r²SCAN+rVV10", "program": "dft"}, "notes": ["A learned potential took the relaxation's first steps, and DFT finished it. No distortion of lower symmetry was looked for, except any that an order of spins or orbitals brings, so the crystal may be unstable against one.", "The hull is built from a list of measured and predicted phases of these elements, in the same method. Most of those were relaxed by a learned potential and then loosely by DFT, which in a few left the potential's cell as it was.", "A label such as S1 counts that element's sites, in the structure's order.", "The formation energy is relative to bcc Rb, bcc Ba, grey As and orthorhombic S₈.", "Our list of phases has no other structure of this formula, so none was compared.", "The gap in r²SCAN+rVV10 is typically 20 to 30% too narrow, by our tests."], "structure": {"cell": {"a": 6.714, "b": 6.849, "c": 9.3, "beta": 108.32}, "sites": [["Rb", "2e", 0.1904, 0.25, 0.4189], ["Ba", "2e", 0.2811, 0.25, 0.9633], ["As", "2e", 0.6836, 0.25, 0.7862], ["S", "2e", 0.8379, 0.25, 0.0332], ["S", "2e", 0.9042, 0.25, 0.6615], ["S", "4f", 0.517, 0.0039, 0.2627]], "relaxed_in": "r²SCAN+rVV10", "before_relaxation": {"source": "a calculated one from the Alexandria database", "space_group": "P2_1/m", "cell": {"a": 7.081, "b": 6.924, "c": 9.544, "beta": 105.61}, "sites": [["Rb", "2e", 0.2332, 0.25, 0.4422], ["Ba", "2e", 0.2682, 0.25, 0.9555], ["As", "2e", 0.7003, 0.25, 0.8014], ["S", "2e", 0.8493, 0.25, 0.036], ["S", "2e", 0.9058, 0.25, 0.6675], ["S", "4f", 0.4935, 0.0018, 0.2419]]}}, "values": {"formation_energy_eV_per_atom": -1.25, "energy_above_hull_meV_per_atom": 0, "cohesive_energy_eV_per_atom": 3.88, "band_gap_eV": 2.14, "gap_is_direct": true, "least_direct_gap_eV": 2.14, "density_g_per_cm3": 3.48, "volume_Å3_per_atom": 29.0, "magnetic_order": "none", "dimensions_of_bonding": 3, "is_polar": false, "nearest_neighbours_Å": {"As–S": 2.15, "Ba–S": 3.13, "Rb–S": 3.39}, "neighbours": {"Rb": "8 S at 3.39 to 3.62 Å", "Ba": "9 S at 3.13 to 3.59 Å and 1 As at 3.58 Å [1 more As at 3.83 Å]", "As": "4 S (1 at 2.15, 2 at 2.16 and 1 at 2.20 Å) and 1 Ba at 3.58 Å", "S1": "1 As at 2.20 Å, 4 Ba (1 at 3.24, 2 at 3.52 and 1 at 3.59 Å) and 1 Rb at 3.62 Å", "S2": "1 As at 2.15 Å, 1 Ba at 3.13 Å and 3 Rb (1 at 3.39 and 2 at 3.52 Å)", "S3": "1 As at 2.16 Å, 2 Ba at 3.21 and 3.33 Å and 2 Rb at 3.43 and 3.46 Å"}, "shortest_distances_of_other_pairs_Å": {"Rb–As": 3.94}, "lowest_mixture_of_other_formulas": [{"formula": "Ba3As2S8", "space_group": "P2_1/c", "share_of_atoms": 0.619, "formation_energy_eV_per_atom": -1.333, "structure_is_by_analogy": true}, {"formula": "Rb3AsS4", "space_group": "Pnma", "share_of_atoms": 0.381, "formation_energy_eV_per_atom": -1.069, "structure_is_from": "Alexandria"}], "energy_above_that_mixture_meV_per_atom": -18}, "notes_on_the_results": {"notes": ["Through its 9 S, Ba shares faces with 2 Ba and 1 As, edges with 2 Ba and 3 As, and corners with 4 Ba. Through its 4 S, As shares a face with 1 Ba, and edges with 3 Ba. That count leaves out Rb.", "No moments survive from a start with parallel spins.", "The band gap is direct, at the zone-boundary point k = (0.5, 0, 0). Here k is in the reciprocal axes of the conventional cell."], "on_the_method": {"known_error": "On compounds with a large volume per atom in our tests, it missed measured formation enthalpies by 0.06 eV per atom and volumes by 1.7% on average. Its competing phases and elements may have used any of our builds. Put on one zero, their energies agreed within 0.13 meV per atom in nine of ten, but about one magnetic run in fifty ended in another state."}}, "run_times": {"relaxation_and_ground_state": ["The learned potential PET-MAD, first guess at the structure, which DFT may not use (14 atoms): 13 s on 4 vCPUs (Intel Xeon).", "r²SCAN+rVV10 single point (14 atoms, 24 k-points, spin-polarised): 22 s on 4 vCPUs (AMD EPYC).", "r²SCAN+rVV10 single point (14 atoms, 96 k-points): 11 s on 16 vCPUs (Intel Xeon).", "r²SCAN+rVV10 relaxation (14 atoms, 24 k-points, 7 steps): 10 s on 16 vCPUs (AMD EPYC).", "r²SCAN+rVV10 single point with band energies, 2 runs (14 atoms, 24 k-points): 7 s (bands at 23 k-points) and 14 s (bands at 85 k-points) on 16 vCPUs (AMD EPYC).", "r²SCAN+rVV10 single point with band energies (14 atoms, 24 k-points, bands at 10 k-points): 15 s on 4 vCPUs (AMD EPYC).", "Together these used 15 vCPU-minutes."]}}